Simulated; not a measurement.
{"material": "amorphous Si₇₀Ge₁₆B₁₄ oxide", "family": "silicate glasses and oxynitrides", "design": {"base": "Si", "second": "Ge", "second_percent": 16, "third": "B", "third_percent": 14, "fourth": null, "fourth_percent": 0, "nitrogen": 0}, "nominal_atomic_percent": {"B": 4.78, "Ge": 5.46, "O": 65.87, "Si": 23.89}, "method": "The learned potential PET-MAD-S 1.6 cooled 6 melts of about 100 atoms (starting temperature 4100 to 4500 K) at 110 to 120 K/ps, with its pressure corrected to DFT's, to 45% of their starting temperature, and then to 300 K in a few ps. r²SCAN+rVV10 then relaxed each glass's atoms and volume at 0 K. Springs kept the hot anions from pairing. So fast a quench leaves more disorder than a real glass has, and the composition may really crystallise or unmix. VASP then calculated the cells in r²SCAN+rVV10 at one k-point, without spin. A cell counts as relaxed if no force is over 0.15 eV/Å. A learned potential proposes how the ions follow a strain or a field, and directions in which it slides are pinned. That can leave one cell's modulus a fifth too high. The moduli are Voigt's averages, an upper bound. Neighbours are counted within 1.32 times the cation's usual distance to its three nearest anions, and their means are over the cations. The mean bond length averages each kind of bond's median. The formation energy is from the elements' crystals and molecules, whose runs had their own cutoff and k-meshes, with no correction. The electrons' responses are plain r²SCAN's. The spectrum is of independent electrons on a finer mesh, with the empty bands raised by HSE06's shift. Tauc's line is fitted where α is 30,000 to 100,000 per cm, and no gap is given where it ends well below the cells' lowest transitions. The index is at 633 nm, from ε∞ in a finite field, with that spectrum's dispersion.", "check_against_measurements": {"summary": "Against measurements on dense films and bulk glasses of oxides and oxynitrides, this method's mean error, and its root-mean-square error in a change, were: density 1% low and 5% (45 cases); Young's modulus 18% low and 21% (29 cases); index 1% high and 3% (34 cases); dielectric constant κ 3% low and 37% (76 cases); Tauc gap 13% low and 23% (31 cases, and 1 with no value). Over amorphous materials of all sorts, they were 1% high and 2% for 50 bond lengths, and 1% high and 13% for 53 coordination numbers. No formation energy or thermal conductivity was compared.", "properties": {"density": {"bar": "met", "least_change_taken_as_resolved": "12%"}, "Young's modulus": {"bar": "missed, with an error in a change of 21% (23% among films), against a bar of 11% and 64% for predicting no change", "least_change_taken_as_resolved": "26%"}, "refractive index": {"bar": "missed, with an error in a change of 4.1% among films, against a bar of 3.5% and 19% for predicting no change", "least_change_taken_as_resolved": "7%"}, "dielectric constant κ": {"bar": "missed, with an error in a change of 37% (45% among films), against a bar of 15% and 90% for predicting no change", "least_change_taken_as_resolved": "57%"}, "Tauc gap": {"bar": "missed, with an error in a change of 23%, against a bar of 9% and 39% for predicting no change", "least_change_taken_as_resolved": "26%"}, "mean bond length": {"bar": "missed, with an error in a change of 2.7% among films, against a bar of 2% and 22% for predicting no change", "least_change_taken_as_resolved": "4%"}, "mean coordination number": {"bar": "missed, with an error in a change of 13% (15% among films), against a bar of 10% and 69% for predicting no change", "least_change_taken_as_resolved": "17%"}}}, "density_g_per_cm3": {"mean": 2.442, "standard_error": 0.035, "cells": 6}, "youngs_modulus_gpa": {"mean": 56.042, "standard_error": 1.881, "cells": 6}, "refractive_index": {"mean": 1.498, "standard_error": 0.005, "cells": 4}, "static_dielectric_constant": {"mean": 4.061, "standard_error": 0.064, "cells": 4}, "tauc_gap_ev": {"mean": 6.437, "standard_error": 0.358, "cells": 4}, "mean_coordination": {"mean": 3.854, "standard_error": 0.01, "cells": 6}, "mean_bond_length_angstrom": {"mean": 1.614, "standard_error": 0.003, "cells": 6}, "formation_energy_ev_per_atom": {"mean": -2.707, "standard_error": 0.01, "cells": 6}, "reuss_lower_bound_on_youngs_modulus_gpa": 46.41, "neighbours": {"B": {"O": {"number": 2.964, "median_distance_angstrom": 1.368}}, "Ge": {"O": {"number": 3.97, "median_distance_angstrom": 1.744}}, "O": {"B": {"number": 0.21, "median_distance_angstrom": 1.368}, "Ge": {"number": 0.331, "median_distance_angstrom": 1.744}, "Si": {"number": 1.455, "median_distance_angstrom": 1.621}}, "Si": {"O": {"number": 4.0, "median_distance_angstrom": 1.621}}}, "spectrum": {"note": "Near and below the gap it includes the defect states that so fast a quench leaves.", "photon_energy_ev": [5.4, 5.9, 6.4, 6.9, 7.4, 7.9, 8.4, 8.9, 9.4], "epsilon_2": [0.0, 0.0, 0.006, 0.044, 0.134, 0.309, 0.444, 0.529, 0.56]}, "notes_on_the_results": {"remarks": ["HSE06's highest filled and lowest empty levels at Γ, which may be a defect's, lie 6.59, 6.24, 6.44, 6.83 eV apart in the cells. It puts the six levels on each side of the gap 1.35 eV further apart, on average, than r²SCAN does.", "Tauc's line is fitted to the cells' mean r²SCAN spectrum of independent electrons, raised by that much, where α is 30,000 to 100,000 cm⁻¹. α first reaches 10,000 cm⁻¹ at 6.95 eV and 100,000 cm⁻¹ at 8.30 eV.", "The cells' own indices are 1.493, 1.487, 1.502, 1.511, and those cells' mean density is 2.489 g/cm³."]}, "run_times": ["melt and quench on the learned potential PET-MAD-S 1.6 (with VASP's single points, to correct its pressure), 6 runs (97 to 102 atoms): 5,038 to 7,028 s each on 4 vCPUs (AMD EPYC).", "r²SCAN+rVV10 relaxation in VASP, 6 runs (97 to 102 atoms): 677 to 1,105 s each on 16 vCPUs (AMD EPYC).", "r²SCAN response to a field in VASP, 4 runs (100 to 102 atoms): 1,032 to 1,607 s each on 16 vCPUs (AMD EPYC, Intel Xeon).", "r²SCAN+rVV10 force constants in VASP, 4 runs (100 to 102 atoms): 1,064 to 1,229 s each on 16 vCPUs (AMD EPYC, Intel Xeon).", "r²SCAN+rVV10 elastic constants in VASP, 6 runs (97 to 102 atoms): 1,306 to 2,094 s each on 16 vCPUs (AMD EPYC, Intel Xeon).", "HSE06 levels in VASP, 4 runs (100 to 102 atoms): 171 to 198 s each on 16 vCPUs (AMD EPYC, Intel Xeon).", "r²SCAN optical spectrum in VASP, 4 runs (100 to 102 atoms): 486 to 732 s each on 16 vCPUs (AMD EPYC, Intel Xeon).", "r²SCAN response to a field in VASP (again, by damped steps, as the Born charges had missed their sum rule), 2 runs (102 atoms): 1,187 to 1,789 s each on 16 vCPUs (Intel Xeon)."]}